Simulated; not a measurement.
{"formula": "Ba2GeF8", "space_group": "C2/m", "property": "infrared spectrum", "method": {"name": "r²SCAN, from the harmonic vibrations at Γ and the Born charges", "program": "dft", "known_error": "In our tests of r²SCAN on 200 measured infrared and Raman lines of 41 crystals, half of the frequencies were within 1.6% and nine in ten within 7%, soft ones worst, but no intensity was compared with a measurement."}, "notes": ["By symmetry, the optical modes are 7Ag + 8Bg, seen in Raman spectra alone; and 6Au + 9Bu, seen in infrared spectra alone.", "Only a few kinds of bond are examined in naming a mode's motion, so it may also stretch others.", "The lines are at their harmonic, transverse frequencies, and a negative one is imaginary. Stability away from Γ wasn't calculated. Intensities are areas, averaged over directions and for a mole of the formula as it's written. A relative one has the largest as 100, and is null where symmetry forbids the line. Brackets give the direction of the field that is absorbed. Only the main shares of the kinetic energy are given.", "The remaining notes are on the crystal's structure and ground state.", "The gap of a halide in r²SCAN is typically 25 to 35% too narrow, by our tests."], "caution": "Some of these results are doubtful; see the notes after them.", "structure": {"cell": {"a": 6.27, "b": 15.02, "c": 4.662, "beta": 130.12}, "sites": [["Ba", "4g", 0, 0.339, 0], ["Ge", "2a", 0, 0, 0], ["F", "4h", 0, 0.2421, 0.5], ["F", "4i", 0.2245, 0, 0.8837], ["F", "8j", 0.2138, 0.0869, 0.3311]], "relaxed_in": "r²SCAN", "starting_structure": "a calculated one from the Alexandria database"}, "values": {"infrared_active_lines": 15, "strongest_line_cm-1": null, "as_calculated_for_the_unstable_structure": {"strongest_line_cm-1": 604, "its_intensity_km_per_mol": 396, "total_intensity_km_per_mol": 2562, "highest_polar_longitudinal_frequency_cm-1": 684, "lines": [{"frequency_cm-1": -33, "symmetry": "Bg", "relative_intensity": null, "raman_active": true, "kinetic_energy": "F 92%", "motion": "turns GeF₆ groups"}, {"frequency_cm-1": 55, "symmetry": "Bu (⊥ b)", "relative_intensity": 25, "raman_active": false, "kinetic_energy": "F 46%, Ba 36%, Ge 17%", "motion": "shifts GeF₆ groups"}, {"frequency_cm-1": 69, "symmetry": "Bg", "relative_intensity": null, "raman_active": true, "kinetic_energy": "Ba 76%, F 24%"}, {"frequency_cm-1": 99, "symmetry": "Bg", "relative_intensity": null, "raman_active": true, "kinetic_energy": "Ba 80%, F 20%"}, {"frequency_cm-1": 100, "symmetry": "Ag", "relative_intensity": null, "raman_active": true, "kinetic_energy": "F 79%, Ba 21%", "motion": "turns GeF₆ groups"}, {"frequency_cm-1": 106, "symmetry": "Au (∥ b)", "relative_intensity": 40, "raman_active": false, "kinetic_energy": "F 42%, Ba 41%, Ge 17%"}, {"frequency_cm-1": 121, "symmetry": "Bu (⊥ b)", "relative_intensity": 3, "raman_active": false, "kinetic_energy": "F 61%, Ba 19%, Ge 19%", "motion": "shifts GeF₆ groups"}, {"frequency_cm-1": 134, "symmetry": "Bg", "relative_intensity": null, "raman_active": true, "kinetic_energy": "F 66%, Ba 34%", "motion": "turns GeF₆ groups"}, {"frequency_cm-1": 138, "symmetry": "Ag", "relative_intensity": null, "raman_active": true, "kinetic_energy": "Ba 78%, F 22%"}, {"frequency_cm-1": 158, "symmetry": "Bu (⊥ b)", "relative_intensity": 84, "raman_active": false, "kinetic_energy": "F 77%, Ba 22%"}, {"frequency_cm-1": 173, "symmetry": "Bg", "relative_intensity": null, "raman_active": true, "kinetic_energy": "F 99%"}, {"frequency_cm-1": 183, "symmetry": "Bu (⊥ b)", "relative_intensity": 72, "raman_active": false, "kinetic_energy": "F 88%"}, {"frequency_cm-1": 198, "symmetry": "Bu (⊥ b)", "relative_intensity": 4, "raman_active": false, "kinetic_energy": "F 99%", "motion": "bends GeF₆ groups"}, {"frequency_cm-1": 200, "symmetry": "Ag", "relative_intensity": null, "raman_active": true, "kinetic_energy": "F 100%"}, {"frequency_cm-1": 219, "symmetry": "Au (∥ b)", "relative_intensity": 22, "raman_active": false, "kinetic_energy": "F 97%", "motion": "bends GeF₆ groups"}, {"frequency_cm-1": 235, "symmetry": "Bg", "relative_intensity": null, "raman_active": true, "kinetic_energy": "F 100%"}, {"frequency_cm-1": 236, "symmetry": "Au (∥ b)", "relative_intensity": 38, "raman_active": false, "kinetic_energy": "F 89%"}, {"frequency_cm-1": 261, "symmetry": "Au (∥ b)", "relative_intensity": 3, "raman_active": false, "kinetic_energy": "F 98%", "motion": "bends GeF₆ groups"}, {"frequency_cm-1": 296, "symmetry": "Bu (⊥ b)", "relative_intensity": 32, "raman_active": false, "kinetic_energy": "F 59%, Ge 41%", "motion": "bends GeF₆ groups"}, {"frequency_cm-1": 321, "symmetry": "Ag", "relative_intensity": null, "raman_active": true, "kinetic_energy": "F 100%", "motion": "bends GeF₆ groups"}, {"frequency_cm-1": 322, "symmetry": "Bg", "relative_intensity": null, "raman_active": true, "kinetic_energy": "F 100%", "motion": "bends GeF₆ groups"}, {"frequency_cm-1": 331, "symmetry": "Bu (⊥ b)", "relative_intensity": 36, "raman_active": false, "kinetic_energy": "F 57%, Ge 42%", "motion": "bends GeF₆ groups"}, {"frequency_cm-1": 335, "symmetry": "Ag", "relative_intensity": null, "raman_active": true, "kinetic_energy": "F 100%", "motion": "bends GeF₆ groups"}, {"frequency_cm-1": 382, "symmetry": "Au (∥ b)", "relative_intensity": 19, "raman_active": false, "kinetic_energy": "F 70%, Ge 30%", "motion": "bends GeF₆ groups"}, {"frequency_cm-1": 495, "symmetry": "Ag", "relative_intensity": null, "raman_active": true, "kinetic_energy": "F 100%", "motion": "stretches Ge–F antisymmetrically"}, {"frequency_cm-1": 495, "symmetry": "Bg", "relative_intensity": null, "raman_active": true, "kinetic_energy": "F 100%", "motion": "stretches Ge–F antisymmetrically"}, {"frequency_cm-1": 572, "symmetry": "Bu (⊥ b)", "relative_intensity": 87, "raman_active": false, "kinetic_energy": "F 76%, Ge 24%", "motion": "stretches Ge–F antisymmetrically"}, {"frequency_cm-1": 604, "symmetry": "Bu (⊥ b)", "relative_intensity": 100, "raman_active": false, "kinetic_energy": "F 75%, Ge 24%", "motion": "stretches Ge–F antisymmetrically"}, {"frequency_cm-1": 643, "symmetry": "Ag", "relative_intensity": null, "raman_active": true, "kinetic_energy": "F 100%", "motion": "stretches Ge–F symmetrically"}, {"frequency_cm-1": 645, "symmetry": "Au (∥ b)", "relative_intensity": 83, "raman_active": false, "kinetic_energy": "F 74%, Ge 26%", "motion": "stretches Ge–F antisymmetrically"}]}}, "ground_state": {"method": "r²SCAN", "program": "dft", "energy_above_hull_meV_per_atom": 19, "magnetic_order": "none"}, "notes_on_the_results": {"notes": ["The second strongest line, at 572 cm⁻¹, is 87% as strong as the strongest, so a small error could make them change places. No line or strength counts as a value, since the structure is unstable.", "The Born charges, as means over directions and each element's atoms, are 2.66 for Ba, 3.69 for Ge and −1.13 for F. A line's dipole needn't follow from the mean Born charges, since their principal values run from −1.66 to −0.72 for F.", "An imaginary frequency means that in r²SCAN the crystal would distort along that vibration. Moving the atoms along the vibration at 33i cm⁻¹ would lower the space group to P-1."]}, "run_times": {"this_property": ["r²SCAN DFPT Γ-point phonons, permittivity and Born charges with their ground state (11 atoms, 60 k-points, further k-points of its own for the field's response): 14 s on 16 vCPUs (Intel Xeon)."]}}